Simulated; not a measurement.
{"formula": "Cs3IBr2", "space_group": "P-3m1", "property": "band gap", "method": {"name": "HSE06, without phonons or spin–orbit coupling, but for the values that name the coupling", "program": "dft"}, "notes": ["The change that spin–orbit coupling makes to the gap is from HSE06 made self-consistent with it."], "values": {"band_gap_eV": 4.97, "gap_type": "direct", "valence_top_at": "Γ", "conduction_bottom_at": "Γ", "least_direct_gap_eV": 4.97, "band_gap_with_spin_orbit_eV": 4.65, "least_direct_gap_with_spin_orbit_eV": 4.65}, "structure": {"cell": {"a": 5.211, "c": 12.759}, "sites": [["Cs", "1a", 0, 0, 0], ["Cs", "2d", "1/3", "2/3", 0.3171], ["I", "1b", 0, 0, 0.5], ["Br", "2d", "1/3", "2/3", 0.8416]], "relaxed_in": "r²SCAN+rVV10", "starting_structure": "a calculated one from the Open Quantum Materials Database"}, "ground_state": {"method": "r²SCAN+rVV10", "program": "dft", "energy_above_hull_meV_per_atom": 44, "band_gap_eV": 4.38, "band_gap_with_spin_orbit_eV": 4.09, "magnetic_order": "none"}, "notes_on_the_results": {"on_the_method": {"known_error": "In our tests on ten ionic halides to which it gave 4 to 6 eV, HSE06 was 1.1 to 2.6 eV narrower than the measured band gap."}}, "run_times": {"this_property": ["HSE06 single point with band energies (6 atoms, 36 k-points, bands at 3 k-points): 15 s on 16 vCPUs (AMD EPYC).", "HSE06 single point (6 atoms, 36 k-points): 11 s on 16 vCPUs (AMD EPYC).", "HSE06+SOC single point (6 atoms, 36 k-points): 35 s on 16 vCPUs (AMD EPYC).", "Together these used 16 vCPU-minutes."]}}